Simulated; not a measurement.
{"formula": "Y2Cu4GeSi3", "space_group": "P-4m2", "property": "optical response and colour of a metal", "method": {"name": "r²SCAN", "program": "dft", "known_error": "In our tests on 21 metals, its reflectance near 633 nm missed the measured one by 4 percentage points in the median, but by 19 to 28 in copper, TiN and AuAl₂, and in an earlier test by 38 in VN."}, "notes": ["The spectrum is that of independent particles, without local fields or spin–orbit coupling. The free electrons' damping isn't calculated, but taken as 0.1 eV. The transitions between bands are smeared by 0.1 eV, and their lifetimes, which would smooth peaks and dips, are left out.", "A reflectance is a flat surface's at normal incidence, and the colour is that of its mirror reflection in daylight. They and ε are means over polarisations. The film is free-standing and has that mean ε, and the sunlight is AM1.5G. The sphere is far smaller than the wavelength, and a value for a range is a mean over photon energy. The dip is the lowest clear local minimum from 390 to 750 nm, and its place is only rough.", "r²SCAN puts the filled d bands of Cu too high, so any transitions from them begin too low, in a true metal by some tenths of an eV.", "The lowest plasmon is taken as the first energy at which ε₁ rises through zero with an ε₂ under 2, or under 5 if that zero is sharp. The strongest peak of energy loss can lie far higher. Over 8 eV ε₁ often grazes zero, so the plasmon can be many eV wide, and another zero could have counted. Its energy hasn't been tested against measurement."], "structure": {"cell": {"a": 4.013, "c": 9.89}, "sites": [["Y", "2g", 0, 0.5, 0.2435], ["Cu", "1a", 0, 0, 0], ["Cu", "1b", 0.5, 0.5, 0], ["Cu", "2g", 0, 0.5, 0.6367], ["Ge", "1c", 0.5, 0.5, 0.5], ["Si", "1d", 0, 0, 0.5], ["Si", "2g", 0, 0.5, 0.8704]], "relaxed_in": "r²SCAN", "starting_structure": "a calculated one from the Alexandria database"}, "values": {"unscreened_plasma_energy_of_free_electrons_eV": 4.96, "least_unscreened_plasma_energy_over_polarisations_eV": 4.54, "polarisation_of_plasmon_and_onset": "across c", "lowest_plasmon_eV": 15.96, "interband_onset_eV": null, "reflectance_percent": {"450 nm": 55, "550 nm": 52, "633 nm": 48, "650 nm": 47}, "permittivity_at_633_nm": {"ε1": 4.7, "ε2": 17}, "dip_in_reflectance": {"wavelength_nm": 650, "reflectance_percent": 47}, "interband_ε2": {"0.5 eV": 53, "0.75 eV": 26, "1 eV": 18, "1.25 eV": 17, "1.5 eV": 18, "2 eV": 18, "3 eV": 14, "5 eV": 9.1}, "colour_CIELAB": {"L*": 77, "a*": -1, "b*": -3, "C*": 3}, "sunlight_absorbed_by_an_opaque_piece_percent": 42, "daylight_through_a_10_nm_film_percent": 23, "width_of_hyperbolic_range_eV": 0.0, "absorption_of_a_small_sphere_in_water_um2_per_um3": {"400 to 700 nm": 14, "700 to 1350 nm": 7.2}, "mean_interband_ε2_from_800_to_2500_nm": 24}, "ground_state": {"method": "r²SCAN", "program": "dft", "energy_above_hull_meV_per_atom": 73, "magnetic_order": "none"}, "notes_on_the_results": {"notes": ["The free electrons' plasma energy is 4.96 eV (5.2 across c and 4.5 along c). The plasmon is given for light polarised across c, where the crystal conducts best. That polarisation's ε₁ first rises through zero at 1.81 eV, but with an ε₂ of 16 that is too damped to count as a plasmon. The lowest zero that is sharp, or has little loss, is the plasmon at 15.96 eV.", "For light polarised across c, the ε₂ of the transitions between bands is already over 1 at 0.3 eV, the lowest energy that is looked at, so no onset is given. A clear window, in which it stays under 1 just above the plasmon, is looked for only where the plasmon lies under 5 eV.", "The absorption of a small sphere of it in water has no strong, clear peak between 0.5 and 5 eV, but rises to 57 μm² per μm³ by 5 eV. The sphere's plasmon needs ε₁ near −3.5 and a small ε₂.", "From 2.55 eV to 4.15 eV, ε₁ is negative for one polarisation and positive for another, and that is the widest of several such stretches. But to count as hyperbolic it has to be larger in size than ε₂ in both, and no such range is 0.05 eV wide. Within that stretch it comes nearest at 3.76 eV, where ε is −3.5 + 11i across c and 1.3 + 11i along c."]}, "run_times": {"this_property": ["r²SCAN single point with independent-particle optics (10 atoms, 384 k-points, 192-point k-mesh for the optics, 122 bands, k·p interpolation between the k-points): 96 s on 4 vCPUs (AMD EPYC)."]}}